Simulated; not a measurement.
{"formula": "BiScO3", "space_group": "C2/c", "property": "effective masses", "method": {"name": "r²SCAN without spin–orbit coupling or phonons, as the bare bands' conductivity masses, averaged over each edge's carriers at 300 K", "program": "The DFT code and BoltzTraP2 26.3.1"}, "notes": ["A carrier's mass is the harmonic mean over directions.", "The distance to the next band is the least at one k-point, among the states within 0.1 eV of the edge.", "Spin–orbit coupling on its heavy atoms can change the masses markedly.", "Coordinates of k are in the reciprocal axes of the conventional cell.", "The remaining notes are on the crystal's structure and ground state.", "With spin–orbit coupling a gap in r²SCAN is usually too narrow, so it needn't be nearer the real one than the gap without."], "caution": "Some of these results are doubtful; see the notes after them.", "structure": {"cell": {"a": 9.889, "b": 5.833, "c": 10.063, "beta": 108.47}, "sites": [["Bi", "8f", 0.1354, 0.1826, 0.6337], ["Sc", "4c", 0.25, 0.25, 0], ["Sc", "4e", 0, 0.2479, 0.25], ["O", "8f", 0.0809, 0.182, 0.082], ["O", "8f", 0.1474, 0.0317, 0.8344], ["O", "8f", 0.1602, 0.4642, 0.3673]], "relaxed_in": "r²SCAN", "starting_structure": "a calculated one from the Materials Project"}, "values": {"electron_mass_mₑ": 0.55, "electron_masses_by_direction_mₑ": {"at 32° from a": 0.38, "along b": 0.66, "at 32° from the normal to the ab plane": 0.78}, "electron_density_of_states_mass_mₑ": 0.56, "effective_density_of_conduction_states_at_300_K_per_cm3": 1.1e+19, "conduction_bottom_at": "zone-boundary point k = (1, 0, 0)", "distance_to_the_next_conduction_band_eV": 0.67, "hole_mass_mₑ": 3.2, "hole_masses_by_direction_mₑ": {"along b": 2.8, "at 15° from the normal to the bc plane": 3.0, "at 15° from c": 4.1}, "hole_density_of_states_mass_mₑ": 5.3, "effective_density_of_valence_states_at_300_K_per_cm3": 3e+20, "valence_top_at": "zone-boundary point k = (0.5, 0.5, −0.5)", "distance_to_the_next_valence_band_eV": 0.01}, "ground_state": {"method": "r²SCAN", "program": "dft", "energy_above_hull_meV_per_atom": 25, "magnetic_order": "none"}, "notes_on_the_results": {"notes": ["The remaining notes are on the crystal's structure and ground state.", "The crystal's relaxation began in space group Cc with 20 atoms in the primitive cell, and ended within 0.03 Å of the higher symmetry of space group C2/c.", "Without spin–orbit coupling, a wide gap in r²SCAN of an oxide of Bi is typically within about 10% of the measured edge of absorption."], "on_the_method": {"known_error": "We have no test on bands as narrow as its holes', whose masses depend strongly on the functional, and whose real carriers often hop as small polarons."}}, "run_times": {"this_property": ["r²SCAN single point with band energies, 5 runs (20 atoms, 32 k-points): from 23 s (bands at 60 k-points) to 78 s (bands at 263 k-points) on 16 vCPUs, summing to 4.8 min.", "r²SCAN single point with band energies (20 atoms, 32 k-points, bands at 5 k-points): 20 s on 4 vCPUs (Intel Xeon).", "BoltzTraP2, band interpolation and Boltzmann transport (20 atoms, 5 bands, 573 irreducible k-points): 31 s on 4 vCPUs (AMD EPYC).", "Together these used 79 vCPU-minutes."]}}